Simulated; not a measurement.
{"step": "CH3N(CH3)CH2CH2NCH3* → CH3N(CH3)CH2CHNCH3* + H*", "face": "Ni₂Al₃(10-11)", "about": "Part of a network of reactions for the thermal atomic layer deposition of Ni2Al3 on itself. The slab was cut from the crystal at rev-vdW-DF2's lattice (a = 4.023, c = 4.895 Å), and is 8.5 Å thick, with its lowest 56% of atoms held and Al outermost. In rev-vdW-DF2 it had the lowest surface energy of 27 endings of 9 low-index faces that aren't polar, each in its smallest cell, at chemical potentials midway between those of the film's equilibria with its two neighbouring solids. In rev-vdW-DF2's tests of this slab with Cl, CO and an adatom, a finer k-mesh than the energies' moved an energy of adsorption by up to 0.01 eV (0.9%), a wider cell (where the site was the same) by 0.01 eV (0.9%), and more held layers by 0.04 eV (2.9%), where the percentages are of those energies' mean size.", "method": "Plane-wave PAW DFT in our DFT code. rev-vdW-DF2 made the structures and vibrations, from starts that learned potentials proposed, and r²SCAN+rVV10, optB88-vdW and RPBE are single points on those structures. optB88-vdW is close kin to rev-vdW-DF2, so their agreement shows little, and RPBE has no dispersion, so it binds large fragments too weakly. A star marks what is adsorbed. Each fragment is alone in its cell on a clean face, where a film that grows is crowded and rough. Energies are electronic, with no zero-point energy unless they say so. The slab is Al60Ni30, with its lowest 50 atoms held, in a cell of 1.21 nm² by 25 Å, with a dipole correction. Its k-mesh is 2×2 shifted for structures and 3×3 for energies, which are extrapolated from a Gaussian smearing of 0.2 eV. Each energy had a search for lower electronic states. rev-vdW-DF2's also tested for a magnet, and the other methods have spin only where it found one. Wavenumbers are with the slab held still, so by the reduced mass the stretch of a bond to one of its atoms is too low, by up to about half where that atom is much the lighter. Reactants and products are each at their lowest found, and apart, from runs that aren't among those timed here. Atoms count as bonded within 1.22 times the sum of their covalent radii plus 0.1 Å, and hollows of different stacking aren't told apart.", "search": "The learned potential PET-MAD began 18 scans and 40 guesses with the bonds half made, and refined the lowest, which it also tried at 24 other places. Another learned potential climbed from 32 copies of the lowest tops. DFT tried 4 of the lowest paths, and a lower one may exist. Moves between sites and conformers are taken to be faster than the step. One calculator jumped between all these structures, which is the likely cause of any warning on its trajectory's energy.", "known_errors": ["Against 15 barriers of small molecules on Ru, Rh, Ir and NiAl, derived from measurements (three are those of functionals that match molecular beams, one of them RPBE), the mean absolute error was 0.41 eV (46% of the mean size) in rev-vdW-DF2, 0.50 (55%) in r²SCAN+rVV10, 0.35 (39%) in optB88-vdW and 0.16 (18%) in RPBE. On average rev-vdW-DF2 put the 7 from the gas 0.56 eV (77%) too low, the 5 splittings on the surface 0.29 eV (31%) too low and the 3 recombinations 0.28 eV (22%) too high. In rev-vdW-DF2, 29 differences between them of over 0.2 eV (0.87 on average) were 58% off, and 86% had the right sign. So rev-vdW-DF2 missed our pass mark (0.2 eV and 25%, with differences under 50% off and 85% right in sign). RPBE met it. Trends between faces are barely tested. No measured case had a halogen, a precursor or a large ligand, or was on Mo or a silicide.", "A random 162 steps were searched again on PET-MAD alone, about three times as hard and from another seed. In rev-vdW-DF2 its top was over 0.1 eV lower (about 14% of a typical barrier) in 24, and that much higher in 11. Only 10 of the lower ones were converged saddles that lead to the products, and those were at most 0.5 eV lower.", "As a test of the program alone, VASP made r²SCAN+rVV10 single points on the same structures for 1099 steps of smaller fragments without spin. Its barriers differed from our DFT code's by a mean 0.004 eV (0.6% of their mean size), and by at most 0.03."], "outcome": "The top is a saddle that was converged on DFT's forces, with a negative curvature along its mode. DFT relaxations from its two sides gave the structures before and after it. Those could stop at 0.05 eV/Å, so either may be a shelf and no true minimum.", "top_above_the_reactants_eV": {"rev-vdW-DF2": 1.39, "r²SCAN+rVV10": 1.51, "optB88-vdW": 1.37, "RPBE": 1.42, "range": "0.14 eV, 10% of their mean size (0.14 eV without RPBE)"}, "reaction_energy_eV": {"rev-vdW-DF2": -0.21, "r²SCAN+rVV10": -0.22, "optB88-vdW": -0.31, "RPBE": -0.2, "range": "0.11 eV, 47% of their mean size (0.10 eV without RPBE)", "signs": "agree"}, "rates": {"about": "By transition-state theory, at kT/h over the highest in free energy of the top and the two sides, with no tunnelling, diffusion or count of equivalent paths. Where two fragments meet, a constant is per site, and is to be multiplied by both coverages. The adsorbate's atoms vibrate harmonically on a rigid slab, with imaginary modes and those under 50 cm⁻¹ raised to that, which understates the entropy of what is loosely bound.", "°C": [200, 300, 400], "forward": {"rev-vdW-DF2_zero_point_change_to_the_top_eV": -0.22, "rev-vdW-DF2_prefactor_over_the_top_at_300_°C_per_s": "2.5e+13", "log10_rate_constant_per_s": {"rev-vdW-DF2": [0.7, 3.1, 4.7], "r²SCAN+rVV10": [-0.5, 2.1, 3.8], "optB88-vdW": [1.0, 3.3, 4.9], "RPBE": [0.5, 2.8, 4.5], "range": [1.5, 1.2, 1.1], "range_without_RPBE": [1.5, 1.2, 1.1]}}, "backward": {"rev-vdW-DF2_zero_point_change_to_the_top_eV": -0.03, "rev-vdW-DF2_prefactor_over_the_top_at_300_°C_per_s": "1.2e+13", "log10_rate_constant_per_s": {"rev-vdW-DF2": [-3.7, -0.7, 1.4], "r²SCAN+rVV10": [-5.1, -1.8, 0.4], "optB88-vdW": [-4.6, -1.4, 0.8], "RPBE": [-3.8, -0.8, 1.3], "range": [1.4, 1.1, 1.0], "range_without_RPBE": [1.4, 1.1, 1.0]}}}, "in_rev-vdW-DF2": {"apart": {"CH3N(CH3)CH2CH2NCH3*": "N to 2 Al; N to 1 Al", "CH3N(CH3)CH2CHNCH3*": "N to 1 Al (×2); C to 1 Al", "H*": "H to 1 Al"}, "along_the_path": {"before": {"eV_against_the_top_on_the_structures_mesh": -1.1, "parting_C6–H8_Å": 1.11, "bonded": "N to 1 Al (×2)"}, "top": {"eV_against_the_top_on_the_structures_mesh": 0.0, "parting_C6–H8_Å": 2.32, "bonded": "N to 1 Al (×2); H to 1 Al"}, "after": {"eV_against_the_top_on_the_structures_mesh": -1.16, "parting_C6–H8_Å": 3.04, "bonded": "N to 1 Al (×2); C to 1 Al; H to 1 Al"}}, "at_the_top": {"bonds_to_the_slab_Å": {"N5–Al(s)": [1.96], "H8–Al(s)": [1.67], "N12–Al(s)": [2.19]}, "own_bonds_Å": {"C1–N5": 1.46, "N5–C6": 1.35, "C6–C9": 1.5, "C9–N12": 1.5, "N12–C13": 1.49, "N12–C17": 1.48}, "bader_charge_e": -1.43, "bader_charges_e": {"C1": 0.31, "N5": -1.32, "C6": 0.42, "C9": 0.28, "N12": -1.09, "C13": 0.27, "C17": 0.28}, "work_function_eV": {"clean": 3.87, "with_it": 2.88}, "largest_move_of_a_slab_atom_Å": 0.33, "wavenumbers_cm-1": "481i 82 89 95 114 173 192 202 220 232 286 304 317 329 352 405 463 470 535 613 783 818 850 941 994 1023 1046 1072 1077 1113 1142 1148 1208 1237 1283 1322 1368 1378 1395 1408 1417 1421 1426 1430 1437 1443 1450 1510 2824 2871 2900 2909 2920 2928 2969 2984 2992 2997 3024 3028", "structure_Å": "C1 0.00 0.00 2.75; H2 -0.27 -0.26 3.79; H3 -0.92 0.28 2.21; H4 0.67 0.88 2.78; N5 0.64 -1.14 2.09; C6 1.83 -1.46 2.63; H7 2.22 -0.78 3.40; H8 3.02 0.20 1.52; C9 2.24 -2.90 2.80; H10 2.17 -3.11 3.89; H11 1.51 -3.56 2.30; N12 3.61 -3.33 2.39; C13 3.86 -4.66 3.01; H14 3.09 -5.37 2.67; H15 4.84 -5.03 2.69; H16 3.83 -4.57 4.11; C17 4.63 -2.40 2.93; H18 5.63 -2.76 2.66; H19 4.48 -1.40 2.51; H20 4.54 -2.35 4.03; Al(s) 0.27 -1.54 0.21; Al(s) 3.11 -0.65 0.09; Al(s) 3.67 -3.54 0.21"}}, "run_times": ["a search for a fragment's poses with the learned potential PET-MAD (110 atoms): 1,325 s on 16 vCPUs (Intel Xeon).", "a search for a step's saddles with the learned potential PET-MAD (110 atoms): 1,947 s on 16 vCPUs (AMD EPYC).", "rev-vdW-DF2 search for a saddle and its ends in our DFT code, with the learned potential PET-MAD choosing the steps, 2 runs (110 atoms): 513 to 2,997 s each on 16 vCPUs (AMD EPYC, Intel Xeon).", "rev-vdW-DF2 relaxation of a slab in our DFT code (90 atoms): 31 s on 16 vCPUs (AMD EPYC).", "rev-vdW-DF2 single point on a slab in our DFT code, with a search for lower electronic states, 3 runs (90 to 110 atoms): 43 to 650 s each on 16 vCPUs (Intel Xeon).", "r²SCAN+rVV10 single point on a slab in our DFT code, with a search for lower electronic states, 2 runs (90 to 110 atoms): 135 to 184 s each on 16 vCPUs (AMD EPYC).", "optB88-vdW single point on a slab in our DFT code, with a search for lower electronic states, 2 runs (90 to 110 atoms): 32 to 94 s each on 16 vCPUs (AMD EPYC, Intel Xeon).", "RPBE single point on a slab in our DFT code, with a search for lower electronic states, 2 runs (90 to 110 atoms): 42 to 45 s each on 16 vCPUs (AMD EPYC, Intel Xeon).", "searches for saddles and their ends with a learned potential, and not DFT (110 atoms): 16 s on one shared H100.", "rev-vdW-DF2 force constants of an adsorbate by finite differences in our DFT code, 4 runs (110 atoms): 422 to 1,560 s each on 16 vCPUs (AMD EPYC, Intel Xeon)."]}